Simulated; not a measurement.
{"formula": "BaPt(PO4)2", "space_group": "C2/m", "property": "surface energy and band edges", "of": {"face": "(1 1 0)", "termination": "O, with P at 1.56 Å, O at 1.82 Å and 2 O at 2.11 Å beneath it as cut"}, "method": {"name": "r²SCAN on a slab, with HSE06 for the band edges that are marked so", "program": "dft", "known_error": "In our tests on ten faces, ionisation energies were on average 0.4 eV off in HSE06 and 0.8 in r²SCAN, and up to 1.1 and 1.7 too low (MgO), and seven faces' affinities 0.3 and 0.4 eV off on average, and up to 0.9 and 1.2; the surface energy is untested."}, "notes": ["The band edges are the crystal's own, and leave out the face's states in the gap.", "The cut isn't flat, but goes round some atoms.", "The cut breaks 10.7 Ba–O (2.77 to 3.11 Å) and 5.4 Pt–O (2.00 Å) bonds per nm², for the two new faces together.", "The slab is bare and stoichiometric. A learned potential (PET-OMat) chose its cut and starting positions, from which r²SCAN relaxed it, with its middle held. A reconstruction may have been missed.", "The values leave out spin–orbit coupling.", "The remaining notes are on the crystal's structure and ground state.", "In our tests on compounds of Rh, Ir, Pd, Pt or Au with oxygen or a halogen, the gap in r²SCAN was typically 30 to 50% narrower than HSE06's, which may itself be too wide."], "structure": {"cell": {"a": 8, "b": 5.206, "c": 7.832, "beta": 95.35}, "sites": [["Ba", "2a", 0, 0, 0], ["Pt", "2c", 0, 0, 0.5], ["P", "4i", 0.3742, 0, 0.6984], ["O", "4i", 0.2476, 0, 0.5405], ["O", "4i", 0.3147, 0, 0.8761], ["O", "8j", 0.0109, 0.2572, 0.311]], "relaxed_in": "r²SCAN", "starting_structure": "a calculated one, made by putting other elements into a structure from the Materials Project or the Crystallography Open Database and relaxing it with the learned potential PET-OMat", "slab": {"atoms": 60, "thickness_A": 21.8, "surface_cell": {"a": 4.77, "b": 7.83, "gamma": 94.5}}}, "values": {"surface_energy_J_per_m2": 1.4, "ionisation_energy_eV": 8.63, "electron_affinity_eV": 6.56, "ionisation_energy_hse06_eV": 9.97, "electron_affinity_hse06_eV": 6.53, "gap_at_face_eV": 0.55, "filled_surface_states_above_valence_top_eV": 0.22, "empty_surface_states_below_conduction_bottom_eV": 1.3, "tensile_surface_stress_averaged_over_directions_N_per_m": 0.1, "outer_atoms_move_out_from_slab_middle_A": {"O": -0.04}}, "ground_state": {"method": "r²SCAN", "program": "dft", "energy_above_hull_meV_per_atom": 0, "magnetic_order": "none"}, "run_times": {"this_property": ["The learned potential PET-OMat, first guess at the structure, which DFT may not use (12 atoms): 10 s on 4 vCPUs (AMD EPYC).", "The learned potential PET-OMat, screening and relaxations of candidate slabs, 4 runs (at most 128 atoms): from 82 s (1 face) to 14 min (13 faces) on 16 vCPUs, summing to 21 min.", "r²SCAN relaxation in a fixed cell, 6 runs (cell with vacuum): from 25 s (36 atoms, 12 k-points, 8 steps) to 61 s (48 atoms, 8 k-points, 8 steps) on 16 vCPUs (AMD EPYC), summing to 4.5 min.", "r²SCAN single point, 8 runs (cell with vacuum): from 14 s (36 atoms, 12 k-points) to 44 s (60 atoms, 24 k-points) on 16 vCPUs, summing to 3.9 min.", "r²SCAN single point, 4 runs: from 19 s (24 atoms, 48 k-points) to 35 s (48 atoms, 6 k-points, cell with vacuum) on 4 vCPUs (AMD EPYC), summing to 1.8 min.", "r²SCAN single point with band energies, 3 runs (cell with vacuum): from 52 s (72 atoms, 12 k-points, bands at 22 k-points) to 81 s (72 atoms, 18 k-points, bands at 22 k-points) on 16 vCPUs (AMD EPYC), summing to 3.2 min.", "r²SCAN single point with band energies, 2 runs (12 atoms, bands at 1 k-point): 8 s (64 k-points) and 8 s (48 k-points) on 4 vCPUs (AMD EPYC).", "HSE06 single point with band energies (12 atoms, 64 k-points, bands at 6 k-points): 17 s on 16 vCPUs (AMD EPYC).", "HSE06 single point, 3 runs (cell with vacuum): from 62 s (48 atoms, 6 k-points) to 2.1 min (48 atoms, 8 k-points) on 16 vCPUs, summing to 4.8 min.", "Together these used 10 vCPU-hours.", "These runs were for 3 cuts of its faces together."]}}